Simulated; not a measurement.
{"material": "Pm-3m TaIr₃(100) on Fm-3m LaS(100)", "family": "joints between two conductors", "design": {"substrate": "LaS", "film": "TaIr3", "fit": 1}, "method": "One abrupt interface between two stoichiometric slabs in vacuum, at 0 K, with the film strained to the substrate. Indices are on the axes of each space group's standard setting. Each crystal was relaxed beforehand in r²SCAN+rVV10 in VASP. The learned potential PET-MAD ranked its faces and endings, and with D3 chose the arrangement, and but for magnetic metals and some other magnets set the film's thinning and inner displacements and each slab's far face, which DFT holds as they are. r²SCAN+rVV10 in our DFT code (PAW, 480 eV, dipole correction) relaxed up to 6 Å on each side of the interface, and the same atoms of each slab alone, for up to three pairs of endings. The values are those of the pair with the highest work of separation less the cost of its two cuts, which is the potential's less what the bare slabs gain in DFT.", "check_against_measurements": {"summary": "The works were compared with published values for 30 pairs. The 6 pairs of solid elements, whose values rest on estimated surface energies, were 0.27 J/m² off (root mean square), but the 24 of a metal on a carbide, nitride or boride, mostly measured as liquid drops and then raised by 28% (the median by which the solid metals' calculated surface energies exceed their liquids' measured surface tensions), were 1.3 J/m² too high on average, and their differences hardly beat predicting none (1.15 against 1.26 J/m²). The work functions of 41 faces, nearly all of elements, were 0.31 eV off, and 0.11 eV too low on average. Works between other compounds, and the distance, are unchecked. About a fifth of the library was added after this comparison: most of its magnets, ordered alloys and semimetals, every crystal of over 24 atoms, and those with Pr, Nd or a noble gas.", "properties": {"work of separation": {"bar": "missed, with an error in a change of 1.18 J/m², against a bar of 0.45 and 1.44 for predicting no change", "least_change_taken_as_resolved": "1.45 J/m²"}, "contact potential": {"bar": "missed, with an error in a change of 0.41 eV, against a bar of 0.30 and 0.82 for predicting no change", "least_change_taken_as_resolved": "0.45 eV"}}}, "warnings": ["Nothing tests how far the two crystals would react in time, or whether this interface could be grown. Other faces, endings or oxygen contents can give very different values."], "substrate": {"formula": "LaS", "space_group": "Fm-3m", "lattice_lengths_A": [5.866, 5.866, 5.866], "face": "(100)", "cells_in_the_ending": 1, "outer_planes_before_relaxing": "LaS, LaS at 2.9 Å", "on_the_relaxed_bare_face": "each element's outermost atom lies at a depth of 0.0 Å for S and 0.3 Å for La", "bare_work_function_eV": 2.07}, "film": {"formula": "TaIr3", "space_group": "Pm-3m", "lattice_lengths_A": [3.886, 3.886, 3.886], "face": "(100)", "cells_in_the_ending": 1, "outer_planes_before_relaxing": "Ir₂, TaIr at 1.9 Å", "on_the_relaxed_bare_face": "each element's outermost atom lies at a depth of 0.0 Å for Ir and 1.9 Å for Ta", "note": "The lattice lengths are the unstrained crystal's, and the bare levels the strained film's.", "bare_work_function_eV": 5.05}, "fit": "5 cells of TaIr₃(100) on 4 of LaS(100), with [02-1] along [011], in 68.8 Å² and 92 atoms; the film is strained by −4.5% and −4.5% in the plane and +3.2% along its normal", "values": {"work_of_separation_J_per_m2": 2.63, "shortest_distance_across_A": 2.7, "contact_potential_eV": 2.97}, "standard_errors": {}, "definitions": {"work_of_separation_J_per_m2": "The energy to part the interface into two relaxed slabs, with the film still strained.", "shortest_distance_across_A": "The shortest distance between an atom of the substrate and one of the film.", "contact_potential_eV": "The film's work function less the substrate's, on the bare faces that join."}, "search": ["the learned potential PET-MAD, with D3's dispersion, relaxed 32 placings of 2 pairs of endings, and has a work of separation of 2.62 J/m² for this one", "LaS ends, before relaxing and in one cell of its face, in LaS, LaS at 2.9 Å", "TaIr₃ ends, before relaxing and in one cell of its face, in Ir₂, TaIr at 1.9 Å"], "other_endings": ["in the same DFT with TaIr₃ ending in TaIr, Ir₂ at 1.9 Å, which ranks 0.48 J/m² behind: contact potential +3.10 eV and work of separation 2.15 J/m², with a bare work function of 5.17 eV for TaIr₃ and Ta–S nearest across (its joined cell's furthest atom, of La, moved 0.46 Å)"], "bonding": "shortest distance across 2.70 Å (Ir–S, the film's atom first); contacts within 1.17 times their covalent radii and 0.7 Å of both atoms' shortest: Ir–S 2.9 per nm² at 2.70 Å, Ir–La 11.6 per nm² at 2.87–2.89 Å", "structure": {"cell_A": [[8.295, 0.0, 0.0], [0.0, 8.295, 0.0], [0.0, 0.0, 35.84]], "symbols": "La S La S La S La S La S La S La S La S La S La S La S La S La S La S La S La S Ta Ir Ir Ir Ta Ir Ir Ir Ta Ir Ir Ir Ta Ir Ir Ir Ta Ir Ir Ir Ta Ir Ir Ir Ta Ir Ir Ir Ta Ir Ir Ir Ta Ir Ir Ir Ta Ir Ir Ir Ta Ir Ir Ir Ta Ir Ir Ir Ta Ir Ir Ir Ta Ir Ir Ir Ta Ir Ir Ir", "substrate_atoms": 32, "positions_from_the_learned_potential_A": [[2.07, 2.08, 7.26], [8.29, 0.01, 7.01], [8.3, 0.0, 10.06], [2.07, 2.08, 10.07], [2.08, 2.07, 12.95], [0.01, 0.0, 13.06], [0.01, 8.29, 16.32], [2.08, 2.07, 15.72], [2.07, 6.23, 7.26], [8.29, 4.15, 7.01], [8.3, 4.15, 10.06], [2.07, 6.23, 10.07], [2.08, 6.22, 13.03], [0.0, 4.15, 13.06], [0.0, 4.14, 16.33], [2.08, 6.22, 15.95], [6.22, 2.08, 7.26], [4.15, 0.01, 7.01], [4.15, 0.0, 10.06], [6.22, 2.08, 10.07], [6.23, 2.07, 13.03], [4.15, 0.0, 13.06], [4.15, 8.29, 16.33], [6.22, 2.07, 15.95], [6.22, 6.23, 7.26], [4.15, 4.15, 7.01], [4.15, 4.15, 10.06], [6.22, 6.23, 10.07], [6.23, 6.22, 12.94], [4.15, 4.15, 13.06], [4.15, 4.15, 16.33], [6.23, 6.22, 15.7], [7.06, 0.42, 28.83], [6.23, 6.23, 28.74], [7.89, 7.06, 26.78], [5.4, 7.89, 26.78], [7.06, 0.42, 24.76], [6.23, 6.23, 24.79], [7.89, 7.06, 22.8], [5.4, 7.89, 22.8], [7.08, 0.43, 20.72], [6.23, 6.23, 20.85], [7.88, 7.02, 18.84], [5.44, 7.87, 18.84], [0.43, 5.4, 28.83], [7.89, 2.91, 28.74], [1.25, 3.74, 26.78], [7.06, 4.57, 26.78], [0.42, 5.4, 24.76], [7.89, 2.91, 24.79], [1.25, 3.74, 22.77], [7.06, 4.57, 22.8], [0.43, 5.38, 20.72], [7.85, 2.91, 20.77], [1.26, 3.71, 18.84], [7.02, 4.58, 18.84], [3.74, 7.06, 28.83], [2.91, 4.57, 28.74], [4.57, 5.4, 26.78], [2.08, 6.23, 26.78], [3.74, 7.06, 24.76], [2.91, 4.57, 24.79], [4.57, 5.4, 22.8], [2.08, 6.23, 22.79], [3.73, 7.08, 20.72], [2.91, 4.6, 20.77], [4.58, 5.44, 18.84], [2.08, 6.22, 18.67], [5.4, 3.74, 28.83], [4.57, 1.25, 28.74], [6.23, 2.08, 26.78], [3.74, 2.91, 26.78], [5.4, 3.74, 24.76], [4.57, 1.25, 24.79], [6.23, 2.08, 22.79], [3.74, 2.91, 22.78], [5.38, 3.73, 20.72], [4.6, 1.25, 20.77], [6.23, 2.08, 18.67], [3.72, 2.91, 18.84], [2.08, 2.08, 28.83], [1.25, 7.89, 28.74], [2.91, 0.42, 26.78], [0.42, 1.25, 26.78], [2.08, 2.08, 24.76], [1.25, 7.89, 24.79], [2.92, 0.42, 22.77], [0.42, 1.25, 22.78], [2.08, 2.08, 20.77], [1.25, 7.85, 20.77], [2.91, 0.44, 18.83], [0.45, 1.25, 18.83]], "relaxed_positions_A": [[2.07, 2.08, 7.26], [8.29, 0.01, 7.01], [8.3, 0.0, 10.06], [2.07, 2.08, 10.07], [2.08, 2.08, 12.95], [0.0, 0.01, 13.09], [-0.03, 8.29, 16.28], [2.08, 2.07, 15.77], [2.07, 6.23, 7.26], [8.29, 4.15, 7.01], [8.3, 4.15, 10.06], [2.07, 6.23, 10.07], [2.08, 6.22, 12.97], [0.01, 4.15, 13.08], [-0.0, 4.18, 16.28], [2.08, 6.22, 15.96], [6.22, 2.08, 7.26], [4.15, 0.01, 7.01], [4.15, 0.0, 10.06], [6.22, 2.08, 10.07], [6.22, 2.08, 12.97], [4.15, 0.0, 13.09], [4.16, 8.26, 16.29], [6.22, 2.07, 15.96], [6.22, 6.23, 7.26], [4.15, 4.15, 7.01], [4.15, 4.15, 10.06], [6.22, 6.23, 10.07], [6.22, 6.22, 12.89], [4.15, 4.15, 13.08], [4.18, 4.15, 16.28], [6.23, 6.22, 15.63], [7.06, 0.42, 28.86], [6.23, 6.22, 28.77], [7.89, 7.05, 26.81], [5.4, 7.88, 26.81], [7.06, 0.42, 24.79], [6.23, 6.22, 24.82], [7.89, 7.06, 22.8], [5.39, 7.88, 22.8], [7.07, 0.43, 20.72], [6.23, 6.23, 20.81], [7.89, 7.02, 18.83], [5.43, 7.89, 18.83], [0.43, 5.4, 28.86], [7.89, 2.91, 28.77], [1.25, 3.74, 26.81], [7.06, 4.57, 26.81], [0.42, 5.4, 24.79], [7.89, 2.91, 24.82], [1.25, 3.74, 22.79], [7.06, 4.57, 22.8], [0.43, 5.38, 20.72], [7.87, 2.91, 20.78], [1.25, 3.72, 18.85], [7.03, 4.56, 18.83], [3.74, 7.06, 28.86], [2.91, 4.57, 28.77], [4.57, 5.4, 26.81], [2.08, 6.23, 26.81], [3.74, 7.06, 24.79], [2.91, 4.57, 24.82], [4.57, 5.39, 22.8], [2.08, 6.22, 22.8], [3.73, 7.07, 20.72], [2.92, 4.59, 20.78], [4.57, 5.43, 18.83], [2.08, 6.22, 18.65], [5.4, 3.74, 28.86], [4.57, 1.25, 28.77], [6.23, 2.08, 26.81], [3.74, 2.91, 26.81], [5.4, 3.74, 24.79], [4.57, 1.25, 24.82], [6.23, 2.08, 22.8], [3.74, 2.91, 22.79], [5.39, 3.72, 20.72], [4.59, 1.24, 20.78], [6.23, 2.08, 18.65], [3.72, 2.91, 18.85], [2.08, 2.08, 28.86], [1.25, 7.88, 28.77], [2.91, 0.42, 26.81], [0.42, 1.25, 26.81], [2.08, 2.08, 24.79], [1.25, 7.88, 24.82], [2.91, 0.42, 22.79], [0.42, 1.25, 22.79], [2.08, 2.08, 20.79], [1.25, 7.86, 20.78], [2.91, 0.44, 18.85], [0.44, 1.25, 18.85]], "largest_force_eV_per_A": 0.031}, "run_times": ["structure search with the learned potential PET-MAD and D3 (92 atoms): 151 s on 16 vCPUs (AMD EPYC).", "r²SCAN+rVV10 relaxation of a slab in our DFT code, 5 runs (32 to 92 atoms): 48 to 466 s each on 16 vCPUs (AMD EPYC, Intel Xeon).", "r²SCAN+rVV10 single point of a slab in our DFT code, 5 runs (32 to 92 atoms): 16 to 156 s each on 16 vCPUs (AMD EPYC)."]}